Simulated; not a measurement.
{"formula": "AcRhPuO6", "space_group": "P312", "property": "orbital make-up of the electronic states", "method": {"name": "r²SCAN+U (U = 1 eV on Pu), with Löwdin's projections of the states", "program": "dft", "known_error": "We haven't tested it with a U on an f shell, and without a U another choice of orbitals often changes a share by 10 to 60% of itself, and typically moves a centre by 0.1 eV, or by 0.3 for an early metal's d and 0.7 for a metal's p."}, "notes": ["The DFT code projects the states on free atoms' orbitals, made orthogonal by Löwdin's method, and our own script averages over energy, so counts and shares are approximate.", "A shell's centre is the mean energy of the middle 80% of its filled states, over all its element's atoms, and its marks are the means around their 10% and 90% points. Its count includes its share of the bonds, so a formally empty shell has one too.", "What a shell has below the lowest energy that is counted, as in the 2s bands of N, O and F, is left out, so its count can be short.", "Energies are from the valence-band top, and states are counted down to −12 eV. A shell may have gaps between its marks, so its centre is a mean and needn't be a level. Weight in a distant band can pull a mark far out, and the centre too.", "The U lowers the filled states of the shell that it acts on and raises the empty ones, so these figures depend on its size.", "In reality the 5f states of Pu are much changed by spin–orbit coupling and by correlation, which are left out, so their figures are only a rough guide.", "The shares of the highest filled and the lowest empty state are means over any states that are degenerate with them. Those within 0.3 eV can differ, since a flatter band nearby can outweigh that state.", "The rest of the states lies in shells that aren't named, such as most elements' outer s, or in no orbital, as between the atoms. Most metals' empty p shells aren't projected on, so their neighbours' counts and shares take in part of that weight.", "The d shells of Ac and Pu are wide enough to take in part of the neighbours' states, so their weight in the filled states can be too high.", "The f shell of Ac is empty in the free atom, so its count is mixed in from other states, and its weight in the filled states depends much on the projection.", "The remaining notes are on the crystal's structure and ground state.", "With spin–orbit coupling a gap in r²SCAN+U is usually too narrow, so it needn't be nearer the real one than the gap without.", "r²SCAN+U can choose the wrong magnetic order, or give one to a crystal that really has none."], "caution": "The crystal's structure or ground state is in some doubt; see the notes after the results.", "values": {"filled_shells": {"Rh 4d": {"electrons_per_atom": 7.1, "centre_eV": -2.86, "lower_mark_eV": -5.6, "upper_mark_eV": -0.4}, "Ac 6d": {"electrons_per_atom": 0.9, "centre_eV": -3.89, "lower_mark_eV": -5.6, "upper_mark_eV": -1.2}, "Ac 5f": {"electrons_per_atom": 0.4, "centre_eV": -3.2, "lower_mark_eV": -5.1, "upper_mark_eV": -0.9}, "Pu 6d": {"electrons_per_atom": 1.5, "centre_eV": -4.52, "lower_mark_eV": -5.7, "upper_mark_eV": -2.4}, "Pu 5f": {"electrons_per_atom": 4.7, "centre_eV": -2.35, "lower_mark_eV": -4.2, "upper_mark_eV": -0.7}, "O 2p": {"electrons_per_atom": 4.6, "centre_eV": -3.5, "lower_mark_eV": -5.4, "upper_mark_eV": -1.4}}, "shares_within_0.3_eV_of_the_valence_band_top_percent": {"Rh 4d": 52, "O 2p": 33, "Pu 5f": 9, "Ac 6d": 1, "Ac 5f": 1, "Pu 6d": 1, "the rest": 2}, "shares_within_0.3_eV_of_the_conduction_band_bottom_percent": {"Pu 5f": 71, "O 2p": 17, "Rh 4d": 8, "Ac 6d": 1, "the rest": 3}, "shares_of_the_highest_filled_state_percent": {"Rh 4d": 53, "O 2p": 30, "Pu 5f": 12, "Ac 5f": 1, "Pu 6d": 1, "the rest": 2}, "shares_of_the_lowest_empty_state_percent": {"Pu 5f": 76, "O 2p": 16, "Rh 4d": 3, "Ac 6d": 1, "the rest": 3}, "other_spins_edge_below_the_valence_band_top_eV": 0.3, "other_spins_edge_above_the_conduction_band_bottom_eV": 0.91, "top_and_bottom_have_opposite_spins": false}, "structure": {"cell": {"a": 5.293, "c": 5.616}, "sites": [["Rh", "1a", 0, 0, 0], ["Ac", "1d", "1/3", "2/3", 0.5], ["Pu", "1e", "2/3", "1/3", 0], ["O", "6l", 0.3219, 0.021, 0.7917]], "relaxed_in": "r²SCAN+U (U = 1 eV on Pu)", "starting_structure": "a calculated one from the Alexandria database"}, "ground_state": {"method": "r²SCAN+U", "program": "dft", "energy_above_hull_meV_per_atom": 114, "magnetic_order": "ferromagnetic", "kind_of_order_is_decided_in_this_method": false}, "notes_on_the_results": {"notes": ["The remaining notes are on the crystal's structure and ground state.", "The ground state's moments on plutonium are the spins alone, without the orbital moments that spin–orbit coupling brings. The real moments on plutonium, and their order, may be quite different, or they may vanish.", "The magnetic order is undecided, since the lowest states are too close to rank with confidence.", "The gap depends on the order: in r²SCAN+U and on the same k-points, another state, with opposed spins and no net moment, has a gap that is 0.11 eV wider.", "The electrons with a U may settle in several states, and this is the lowest that a search found in this cell."]}, "run_times": {"this_property": ["r²SCAN+U single point with density of states (9 atoms, 245 k-points, 1,440-point k-mesh for the density of states, spin-polarised): 25 s on 16 vCPUs (AMD EPYC)."]}}